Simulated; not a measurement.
{"material": "amorphous Sc₀.₈Ti₀.₂O₁.₆ on Si", "family": "amorphous insulators on silicon, germanium and other cubic channels", "design": {"channel": "Si", "host": "Sc", "guest": "Ti", "share": 0.2, "nitrogen": 0}, "what": "one cell of amorphous Sc₀.₈Ti₀.₂O₁.₆", "formula": "Sc32Ti8O64", "method": "Quenched from the melt with the learned potential PET-MAD, which also gave the vibrations, and relaxed with its cell in r²SCAN (our DFT code). The gap with vibrations is from one snapshot, so its difference from the gap at rest is noisy. A gap is at Γ. It passes over one filled level for every 20 anions, and up to as many empty ones that are spread over fewer than ten atoms. The optical permittivity is from r²SCAN in VASP.", "check_against_measurements": {"summary": "This method failed its check, against internal photoemission from one group on 12 channels and photoemission from seven groups on silicon. Between channels, a change in the insulator's conduction edge over the channel's valence edge was 0.68 eV off (root mean square), where 0.5 was allowed and predicting no change gives 0.70. A change of insulator was 0.69 eV off for electrons, against 0.64, and 0.87 for holes, against 0.92. Without silica, both were about twice as far off as predicting no change. Against internal photoemission, the conduction edges of insulators other than silica lay 0.5 eV too low on silicon, on average, and 0.5 eV too high on germanium. Barriers for holes were 0.7 eV too high on average, and Al₂O₃'s and HfO₂'s on silicon 0.9 to 2.3 eV too high. Nine of the alloy channels weren't compared, SiGe among them. The channel's gap, which the barrier for electrons subtracts, is unchecked, as are the density, the permittivity and the bonds.", "properties": {}}, "caveats": ["By our own rule, a cell is partly crystallised if its cations' strongest Bragg peak is over half a perfect crystal's. Glassy ones have 0.15 to 0.4 of it, and some lie between.", "The hybrid's gaps of these glasses can miss those of real films by about 2 eV either way. Silica's is 9.9 eV against a measured 8.9 (Afanas'ev and Stesmans, 2000)."], "quench_ps": 13.8, "partly_crystallised": false, "density_g_cm3": 3.658, "optical_permittivity_zz": 4.414, "gap_ev": {"r2scan": 3.617, "hse06": 4.85, "dielectric_dependent_pbe0": 5.392, "dielectric_dependent_pbe0_with_vibrations": 5.102}, "cations": {"Sc": {"anions_around": 5.969, "median_bond_angstrom": 2.107}, "Ti": {"anions_around": 5.25, "median_bond_angstrom": 1.947}}, "largest_force_left_ev_angstrom": 0.035, "structure_from_learned_potential": {"lattice_angstrom": [[10.891, 0.0, 0.0], [0.0, 10.891, 0.0], [0.0, 0.0, 10.891]], "sites_fractional": [["Sc", 0.1378, 0.5852, 0.2848], ["Sc", 0.9123, 0.7231, 0.0337], ["O", 0.3428, 0.9799, 0.3718], ["Ti", 0.2969, 0.8557, 0.2717], ["O", 0.0619, 0.3897, 0.2506], ["O", 0.1325, 0.1009, 0.5985], ["O", 0.0294, 0.8286, 0.6537], ["Sc", 0.8599, 0.6548, 0.323], ["O", 0.913, 0.396, 0.5232], ["Ti", 0.6652, 0.312, 0.3297], ["Sc", 0.4856, 0.0506, 0.4656], ["O", 0.8135, 0.029, 0.2702], ["Ti", 0.5674, 0.3303, 0.5903], ["Sc", 0.9073, 0.9964, 0.9042], ["Sc", 0.5803, 0.5685, 0.3218], ["Sc", 0.4034, 0.679, 0.0437], ["O", 0.3777, 0.8458, 0.1238], ["O", 0.5016, 0.9319, 0.5959], ["O", 0.7209, 0.7472, 0.0567], ["O", 0.6399, 0.4538, 0.696], ["O", 0.494, 0.393, 0.3083], ["Sc", 0.188, 0.5007, 0.0108], ["Sc", 0.7692, 0.1586, 0.1215], ["O", 0.2833, 0.8333, 0.8752], ["Sc", 0.9624, 0.2442, 0.6639], ["O", 0.8242, 0.2801, 0.2777], ["O", 0.846, 0.5493, 0.9742], ["Sc", 0.9658, 0.4679, 0.8483], ["Ti", 0.1445, 0.7814, 0.5219], ["O", 0.9545, 0.0707, 0.7468], ["O", 0.509, 0.572, 0.1503], ["O", 0.6287, 0.1963, 0.4587], ["O", 0.6047, 0.2302, 0.1978], ["O", 0.6788, 0.7264, 0.3283], ["Sc", 0.906, 0.4262, 0.1271], ["O", 0.5264, 0.9238, 0.8638], ["Sc", 0.3766, 0.9322, 0.7348], ["Sc", 0.0874, 0.4766, 0.5449], ["O", 0.2393, 0.7353, 0.3753], ["O", 0.3401, 0.347, 0.7915], ["O", 0.839, 0.8273, 0.8534], ["O", 0.0265, 0.8799, 0.0072], ["Sc", 0.2077, 0.9253, 0.0178], ["Sc", 0.6535, 0.7868, 0.866], ["O", 0.667, 0.4277, 0.4673], ["O", 0.8877, 0.8115, 0.2181], ["O", 0.087, 0.6078, 0.8889], ["Sc", 0.32, 0.2136, 0.916], ["O", 0.6375, 0.9975, 0.0996], ["O", 0.8299, 0.9146, 0.5499], ["O", 0.2971, 0.3473, 0.0616], ["O", 0.163, 0.916, 0.2038], ["O", 0.6693, 0.7562, 0.6884], ["Sc", 0.4636, 0.4947, 0.8124], ["O", 0.5661, 0.4111, 0.9576], ["Sc", 0.2268, 0.6821, 0.7865], ["Sc", 0.1969, 0.0975, 0.4129], ["O", 0.4812, 0.182, 0.9917], ["O", 0.2845, 0.2167, 0.2758], ["O", 0.848, 0.336, 0.768], ["Sc", 0.6968, 0.2998, 0.8628], ["O", 0.0841, 0.9292, 0.4469], ["O", 0.3144, 0.0993, 0.7698], ["Sc", 0.9831, 0.9758, 0.1993], ["O", 0.4827, 0.664, 0.4582], ["O", 0.2451, 0.6191, 0.1385], ["O", 0.045, 0.3787, 0.0028], ["O", 0.3242, 0.5731, 0.9116], ["O", 0.7268, 0.1105, 0.9095], ["Sc", 0.3316, 0.3403, 0.3971], ["Sc", 0.6151, 0.7946, 0.5142], ["Sc", 0.7069, 0.8713, 0.2184], ["Ti", 0.9965, 0.9901, 0.5921], ["O", 0.0216, 0.6331, 0.4282], ["O", 0.0602, 0.1342, 0.2848], ["O", 0.5859, 0.2277, 0.7115], ["O", 0.2664, 0.8347, 0.6146], ["O", 0.7835, 0.3194, 0.0312], ["O", 0.0927, 0.3672, 0.7092], ["O", 0.5506, 0.6456, 0.9158], ["O", 0.978, 0.6018, 0.174], ["O", 0.203, 0.1078, 0.0197], ["Sc", 0.8538, 0.7574, 0.67], ["Sc", 0.4776, 0.3439, 0.1162], ["Sc", 0.1551, 0.2406, 0.1486], ["Ti", 0.3597, 0.588, 0.5437], ["O", 0.3998, 0.6318, 0.6978], ["O", 0.8987, 0.5745, 0.7029], ["O", 0.7818, 0.6406, 0.513], ["O", 0.9135, 0.1429, 0.5092], ["O", 0.2482, 0.5043, 0.4186], ["O", 0.9281, 0.0882, 0.0631], ["Sc", 0.7667, 0.0504, 0.442], ["Sc", 0.9818, 0.2756, 0.3782], ["O", 0.4186, 0.424, 0.5655], ["O", 0.1479, 0.2998, 0.4814], ["Sc", 0.6678, 0.5598, 0.0418], ["Ti", 0.7878, 0.4979, 0.5969], ["Sc", 0.2539, 0.2423, 0.6565], ["Ti", 0.5778, 0.0505, 0.9592], ["O", 0.6189, 0.9452, 0.3879], ["O", 0.1846, 0.6182, 0.612], ["O", 0.3689, 0.1917, 0.5149], ["O", 0.7415, 0.5072, 0.2313]]}, "structure_after_r2scan": {"lattice_angstrom": [[10.958, -0.037, 0.114], [-0.037, 10.883, -0.008], [0.114, -0.008, 10.833]], "sites_fractional": [["Sc", 0.1388, 0.5864, 0.2863], ["Sc", 0.9098, 0.722, 0.0375], ["O", 0.3374, 0.988, 0.3633], ["Ti", 0.2916, 0.8601, 0.2676], ["O", 0.0712, 0.3943, 0.2479], ["O", 0.1233, 0.1047, 0.6036], ["O", 0.0233, 0.828, 0.6497], ["Sc", 0.8685, 0.666, 0.3369], ["O", 0.9236, 0.3946, 0.5223], ["Ti", 0.6705, 0.336, 0.3165], ["Sc", 0.4828, 0.0512, 0.4577], ["O", 0.8147, 0.0351, 0.2707], ["Ti", 0.5705, 0.3208, 0.5918], ["Sc", 0.9045, 0.9931, 0.902], ["Sc", 0.5686, 0.585, 0.3155], ["Sc", 0.397, 0.6937, 0.0326], ["O", 0.3714, 0.8591, 0.1184], ["O", 0.4985, 0.9338, 0.5925], ["O", 0.7246, 0.7466, 0.0605], ["O", 0.6386, 0.4489, 0.704], ["O", 0.4971, 0.4049, 0.3026], ["Sc", 0.1864, 0.5023, 0.0117], ["Sc", 0.7681, 0.1585, 0.1195], ["O", 0.2909, 0.824, 0.8829], ["Sc", 0.9646, 0.24, 0.659], ["O", 0.832, 0.2885, 0.2689], ["O", 0.8437, 0.5482, 0.9805], ["Sc", 0.9639, 0.4655, 0.8516], ["Ti", 0.1467, 0.7804, 0.5246], ["O", 0.9408, 0.0676, 0.7406], ["O", 0.5095, 0.6197, 0.1542], ["O", 0.619, 0.1948, 0.459], ["O", 0.6084, 0.2266, 0.2053], ["O", 0.6888, 0.7261, 0.3381], ["Sc", 0.9031, 0.4244, 0.1284], ["O", 0.5285, 0.9194, 0.8656], ["Sc", 0.3801, 0.9282, 0.7375], ["Sc", 0.0923, 0.474, 0.5472], ["O", 0.2424, 0.7383, 0.3769], ["O", 0.3499, 0.3404, 0.7822], ["O", 0.8395, 0.8232, 0.8528], ["O", 0.0243, 0.88, 0.0025], ["Sc", 0.2041, 0.9259, 0.0159], ["Sc", 0.6562, 0.7854, 0.8689], ["O", 0.6832, 0.4095, 0.4787], ["O", 0.8909, 0.8166, 0.2216], ["O", 0.087, 0.6045, 0.8889], ["Sc", 0.3235, 0.21, 0.911], ["O", 0.6404, 0.9928, 0.1021], ["O", 0.8264, 0.9132, 0.5429], ["O", 0.2928, 0.3481, 0.0443], ["O", 0.1553, 0.9101, 0.2008], ["O", 0.6694, 0.7599, 0.6891], ["Sc", 0.4677, 0.49, 0.8199], ["O", 0.5614, 0.4069, 0.9671], ["Sc", 0.23, 0.6777, 0.7873], ["Sc", 0.1932, 0.0981, 0.4225], ["O", 0.4732, 0.1686, 0.0002], ["O", 0.3128, 0.2378, 0.2512], ["O", 0.8464, 0.3394, 0.7598], ["Sc", 0.6947, 0.3005, 0.8627], ["O", 0.0895, 0.932, 0.4497], ["O", 0.3116, 0.0924, 0.7681], ["Sc", 0.9828, 0.9822, 0.1974], ["O", 0.4825, 0.6711, 0.4622], ["O", 0.2397, 0.6277, 0.1359], ["O", 0.0426, 0.3788, 0.0048], ["O", 0.3237, 0.57, 0.9113], ["O", 0.7236, 0.111, 0.9124], ["Sc", 0.3345, 0.3432, 0.3989], ["Sc", 0.6155, 0.8003, 0.5173], ["Sc", 0.7106, 0.8707, 0.2219], ["Ti", 0.9864, 0.9858, 0.5873], ["O", 0.0284, 0.6421, 0.435], ["O", 0.0732, 0.1377, 0.2818], ["O", 0.5903, 0.2206, 0.7151], ["O", 0.2632, 0.8323, 0.6254], ["O", 0.7869, 0.3178, 0.0253], ["O", 0.0957, 0.3629, 0.7075], ["O", 0.5513, 0.6433, 0.9142], ["O", 0.9676, 0.5993, 0.1867], ["O", 0.2006, 0.1089, 0.0175], ["Sc", 0.8528, 0.7506, 0.669], ["Sc", 0.4558, 0.3097, 0.1364], ["Sc", 0.16, 0.2465, 0.142], ["Ti", 0.3634, 0.5849, 0.5459], ["O", 0.4023, 0.6256, 0.6993], ["O", 0.9013, 0.5728, 0.7082], ["O", 0.7879, 0.6296, 0.5206], ["O", 0.9135, 0.1429, 0.5019], ["O", 0.2497, 0.5051, 0.4178], ["O", 0.9263, 0.0881, 0.0598], ["Sc", 0.7596, 0.0589, 0.4417], ["Sc", 0.985, 0.2779, 0.3731], ["O", 0.4262, 0.4224, 0.5549], ["O", 0.1521, 0.2969, 0.4733], ["Sc", 0.6581, 0.558, 0.0444], ["Ti", 0.7921, 0.4859, 0.6064], ["Sc", 0.2519, 0.2382, 0.6574], ["Ti", 0.5777, 0.0448, 0.9635], ["O", 0.6181, 0.9454, 0.3844], ["O", 0.1886, 0.6165, 0.6132], ["O", 0.3586, 0.1867, 0.5095], ["O", 0.7184, 0.4925, 0.2312]]}, "run_times": ["r²SCAN and HSE06 on the channel's crystal in our DFT code (8 atoms): 26 s on 16 vCPUs (Intel Xeon).", "melt, quench and vibrations of the glass with PET-MAD, 6 runs (104 atoms): 1,713 to 5,032 s each on 4 vCPUs (AMD EPYC).", "r²SCAN relaxation of the glass in our DFT code, 6 runs (104 atoms): 136 to 363 s each on 16 vCPUs (AMD EPYC).", "levels of the glass in our DFT code, once with HSE06 and twice with dielectric-dependent PBE0, 6 runs (104 atoms): 237 to 515 s each on 16 vCPUs (AMD EPYC, Intel Xeon).", "melt and quench of the insulator on the channel with PET-MAD, 10 runs (221 atoms): 498 to 1,504 s each on 16 vCPUs (AMD EPYC, Intel Xeon).", "r²SCAN relaxation of the stack in our DFT code, 10 runs (221 atoms): 108 to 782 s each on 16 vCPUs (AMD EPYC, Intel Xeon)."]}